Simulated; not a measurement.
{"formula": "MgAl2O4", "space_group": "Fd-3m", "property": "the optical frequencies, with the atoms that move in each", "method": {"name": "lattice dynamics at Γ, starting from the crystal as relaxed in optB86b-vdW", "program": "VASP 6.6.1", "run_in": "optB86b-vdW", "as_run": ["VASP calculated the vibrations at Γ from displacements in optB86b-vdW, for the relaxed crystal."], "in_general": "The harmonic frequencies at the zone centre of the primitive cell are calculated in the ground state's own method and magnetic order, for a metal or an insulator. They leave out the longitudinal shift, anharmonicity and the rest of the zone, so they can't show that a crystal is stable. Against 15 or more crystals' measurements, r²SCAN's and HSE06's highest frequency was typically 2 or 3% off, more if soft. Our DFT code gives the force constants, or VASP the forces on displaced atoms, from which our own scripts take them. The scripts impose the crystal's symmetry and the acoustic sum rule, and find the modes."}, "notes": ["VASP calculated the vibrations at Γ from displacements in optB86b-vdW, for the relaxed crystal."], "structure": {"origin_choice": 2, "cell": {"a": 8.129}, "sites": [["Mg", "8a", 0.125, 0.125, 0.125], ["Al", "16d", 0.5, 0.5, 0.5], ["O", "32e", 0.2634, 0.2634, 0.2634]], "relaxed_in": "optB86b-vdW", "starting_structure": "a measured one from the Crystallography Open Database"}, "values": {"lowest_optical_vibration_at_Γ_in_cm⁻¹": 254, "highest_vibration_at_Γ_without_the_longitudinal_shift_in_cm⁻¹": 745}, "notes_on_the_results": {"notes": ["Optical vibrations at Γ in cm⁻¹, each with the element that has the largest share of its kinetic energy: 254 (×3, 79% Al), 298 (×3, 51% Mg), 306 (×3, 70% Mg), 338 (×3, 100% O), 385 (×2, 100% Al), 398 (×2, 100% O), 450 (×3, 79% O), 469 (×3, 52% Al), 544 (×3, 77% O), 568 (×3, 46% Al), 585 (×2, 100% O), 646 (100% Al), 650 (×3, 93% O), 660 (×3, 60% O), 731 (100% O), 745 (100% O). In a polar crystal these are the transverse frequencies.", "Each element's frequency in cm⁻¹, if one of its atoms moved in every primitive cell, all in step, with the other atoms held, as a root mean square over sites and directions: Mg 393, Al 442 and O 513. The root mean square of all the frequencies at Γ, with the three acoustic ones as zero, is 478 cm⁻¹."]}, "run_times": {"this_calculation": ["VASP, optB86b-vdW forces in one displaced cell for Γ phonons, 4 runs (14 atoms, 4×4×4 k-mesh): 65 s to 2.0 min each on 16 vCPUs, summing to 6.5 min."]}}